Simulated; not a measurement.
{"material": "amorphous Fe₅₉B₃₂Co₉", "nominal_atomic_percent": {"B": 32.0, "Co": 9.0, "Fe": 59.0}, "how_its_cells_were_made": "The learned potential PET-OMat-S 1.0 cooled 4 melts of about 100 atoms (starting temperature 2600 to 2700 K) at 71 to 74 K/ps, with its pressure corrected to DFT's, to 45% of their starting temperature, and then to 300 K in a few ps. VASP, in r²SCAN at one k-point, with collinear spin from a ferromagnetic start, then relaxed each glass's atoms and volume at 0 K. So fast a quench leaves more disorder than a real glass has, and the composition may really crystallise or unmix.", "cell": "Number 1 of 4. One cell's values scatter about the glass's.", "atoms_in_the_cell": {"B": 31, "Co": 9, "Fe": 58}, "structure": {"method": "A learned potential's quench, relaxed in r²SCAN by VASP.", "cubic_cell_side_angstrom": 9.809, "positions_angstrom": {"B": [[4.47, 2.39, 5.23], [1.1, 7.23, 9.54], [7.97, 4.33, 2.14], [9.35, 7.72, 4.27], [2.86, 9.75, 4.63], [0.96, 7.46, 5.51], [0.31, 4.52, 6.53], [8.02, 2.21, 7.29], [7.74, 2.34, 5.5], [8.88, 5.25, 7.93], [5.52, 4.14, 0.39], [7.22, 3.61, 0.77], [3.17, 7.03, 1.94], [0.7, 1.91, 4.07], [0.17, 7.51, 1.18], [7.91, 8.69, 4.44], [0.75, 5.1, 3.13], [4.15, 8.54, 6.8], [9.25, 0.95, 1.77], [5.61, 9.5, 9.53], [3.79, 2.08, 6.88], [5.7, 4.68, 7.17], [4.07, 5.93, 5.05], [8.24, 7.59, 1.07], [7.03, 5.42, 3.19], [2.2, 4.29, 2.36], [8.2, 8.83, 7.95], [7.59, 6.0, 9.06], [1.74, 9.68, 8.86], [5.65, 1.59, 2.22], [0.2, 6.37, 6.88]], "Co": [[4.93, 0.87, 8.07], [3.06, 6.55, 9.44], [0.11, 3.39, 2.12], [2.67, 0.22, 6.96], [5.97, 2.6, 6.74], [7.59, 6.53, 4.69], [1.26, 7.67, 3.19], [6.86, 7.7, 2.63], [6.09, 8.66, 7.37]], "Fe": [[5.63, 7.8, 5.16], [6.21, 2.26, 4.27], [8.68, 1.02, 3.93], [7.9, 4.21, 6.37], [1.19, 5.38, 8.46], [1.95, 3.24, 7.24], [9.73, 2.34, 5.92], [3.77, 8.7, 8.78], [3.84, 3.81, 3.74], [7.13, 0.05, 1.21], [3.94, 5.17, 1.31], [2.09, 2.33, 2.61], [7.05, 6.39, 7.08], [1.42, 3.86, 4.64], [9.14, 7.14, 8.61], [6.94, 7.95, 9.42], [5.93, 4.87, 5.05], [7.1, 4.01, 8.62], [5.92, 2.03, 0.12], [9.81, 5.81, 4.88], [3.9, 4.1, 6.16], [2.17, 8.61, 0.94], [0.04, 0.67, 7.71], [7.55, 0.33, 6.09], [2.47, 1.84, 5.19], [2.15, 5.73, 6.21], [9.05, 8.89, 2.59], [1.85, 3.69, 0.22], [5.87, 3.84, 2.47], [2.92, 1.65, 8.92], [3.0, 7.88, 5.28], [3.92, 2.8, 1.25], [9.06, 4.81, 0.29], [3.9, 8.63, 3.15], [6.79, 5.76, 1.11], [4.93, 7.77, 0.98], [8.47, 3.89, 4.09], [1.41, 5.91, 1.34], [0.73, 9.63, 5.29], [4.02, 1.27, 3.43], [4.99, 6.32, 3.17], [4.18, 3.79, 8.58], [4.14, 0.39, 1.11], [4.78, 0.35, 5.58], [9.42, 9.23, 0.01], [5.41, 5.94, 9.02], [1.49, 0.21, 2.96], [9.58, 3.3, 8.18], [8.83, 8.01, 6.26], [1.17, 1.23, 0.62], [8.66, 2.08, 0.1], [7.33, 0.69, 8.57], [8.95, 6.18, 2.5], [4.37, 6.48, 7.01], [1.62, 7.93, 7.6], [6.34, 0.01, 3.55], [7.63, 2.19, 2.24], [2.63, 5.91, 3.63]]}}, "density": {"method": "The volume that VASP's r²SCAN gave after the learned potential's quench.", "known_error": "Against 31 measured amorphous metals it was 3% high on average, and its root-mean-square error in a change was 9%.", "g_per_cm3": 7.22}}